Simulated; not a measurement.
{"formula": "Ti3Al", "space_group": "P6_3/mmc", "property": "vacancy", "of": {"defect": "Ti vacancy", "charge": 0}, "method": {"name": "r²SCAN supercell, relaxed in a fixed cell", "program": "dft", "known_error": "In 25 pure metals the vacancy's energy was 0.3 eV from the measured one on average and up to 1.1 eV off; no alloy or metallic compound was checked, and of magnetic compounds only two oxides, whose O vacancies were 0.3 and 0.9 eV too high."}, "caution": "The crystal's structure or ground state is in some doubt; see the notes after the results.", "values": {"formation_energy_with_its_atom_put_in_its_element_eV": null, "element_as": null, "change_of_net_moment_muB": null}, "structure": {"cell": {"a": 5.747, "c": 4.631}, "sites": [["Ti", "6h", 0.8298, 0.6596, 0.25], ["Al", "2c", "1/3", "2/3", 0.25]], "relaxed_in": "r²SCAN", "starting_structure": "a calculated one from the Materials Project"}, "ground_state": {"method": "r²SCAN", "program": "dft", "energy_above_hull_meV_per_atom": 0, "magnetic_order": "none"}, "notes_on_the_results": {"notes": ["Its energy isn't settled. It changes the moments of atoms over 5.4 Å away by up to 0.4 μB, so either its own holes or electrons have settled far from it, or the whole supercell has turned magnetic. In a supercell of 48 atoms that repeats every 9.3 Å, the calculation gave 2.34 eV for the vacancy, against ω-Ti (space group P6/mmm, lower in r²SCAN than its usual form). The cell's net moment changed by 3.35 μB. A lone vacancy's energy in this crystal may be very different, so nothing here counts as a value. A learned potential (PET-OMat) gave DFT its first guess.", "The remaining notes are on the crystal's structure and ground state.", "Learned potentials relaxed some other structures of this formula and put them higher, and DFT didn't calculate them, so one may still be lower."]}, "run_times": {"this_property": ["The learned potential PET-OMat, relaxations of a supercell with a vacancy (47 atoms, 1 defect position): 18 s on 16 vCPUs (Intel Xeon).", "r²SCAN relaxation in a fixed cell, 3 runs (3×3×3 k-mesh, 4 steps): from 2.8 min (48 atoms) to 8.8 min (47 atoms, spin-polarised) on 16 vCPUs (Intel Xeon), summing to 15 min.", "r²SCAN single point, 4 runs (47 atoms, spin-polarised): from 4.1 min (3×3×3 k-mesh) to 64 min (252 k-points) on 16 vCPUs, summing to 77 min.", "r²SCAN single point, 2 runs (8 atoms): 5 s (162 k-points) and 14 s (1,512 k-points) on 4 vCPUs (AMD EPYC).", "Together these used 25 vCPU-hours.", "Its runs, timed or not, include those on the perfect crystal, but not any shared ones behind its element's energy."]}}